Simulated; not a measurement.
{"formula": "Na3CeRh2Se6", "space_group": "C2/m", "property": "Bader charges", "method": {"name": "r²SCAN, with Bader's analysis of the density", "program": "our DFT code", "known_error": "In our tests on over 100 crystals, our DFT code's and VASP's mean charges of an element differed by 0.01 e in the median, and by about 0.3 e at most, in perchlorates, where our DFT code's match a calculation with all the electrons."}, "notes": ["Sites are numbered by element in the order of the structure's list, and are given only where an element's atoms differ by 0.05 e or more.", "A Bader charge is not an oxidation state: in a salt it's usually smaller, and in an alloy it also counts how the atoms share the space.", "Our own script averages the atoms' charges, and gives any maximum of the density on a bond between two like atoms of a non-metal or metalloid to those atoms.", "Electrons between the atoms, as in an electride, count as an atom's unless the density has a maximum there.", "The remaining notes are on the crystal's structure and ground state.", "r²SCAN leaves the 4f electron of trivalent Ce at the Fermi level, which can make an insulator a metal. A partly filled 4f shell has several states in r²SCAN, and a calculation can end in one that is up to 0.1 eV per atom above the lowest.", "r²SCAN can give a metal moments that are too large, or that the real one lacks, and can choose the wrong order."], "caution": "The crystal's structure or ground state is in some doubt; see the notes after the results.", "values": {"mean_charges_e": {"Na": 0.84, "Ce": 1.78, "Rh": 0.39, "Se": -0.85}, "charges_of_unlike_sites_e": {"Se1": -0.88, "Se2": -0.83}, "mean_basin_volumes_Å3": {"Na": 9.8, "Ce": 20.3, "Rh": 16.0, "Se": 31.2}}, "structure": {"cell": {"a": 6.636, "b": 11.546, "c": 7.389, "beta": 108.03}, "sites": [["Na", "2a", 0, 0, 0], ["Na", "4g", 0, 0.3439, 0], ["Ce", "2d", 0, 0.5, 0.5], ["Rh", "4h", 0, 0.1674, 0.5], ["Se", "4i", 0.1959, 0, 0.7111], ["Se", "8j", 0.2395, 0.1886, 0.2893]], "relaxed_in": "r²SCAN", "starting_structure": "a calculated one from the Alexandria database"}, "ground_state": {"method": "r²SCAN", "program": "our DFT code", "energy_above_hull_meV_per_atom": 78, "magnetic_order": "ferromagnetic", "kind_of_order_is_decided_in_this_method": false}, "notes_on_the_results": {"notes": ["The remaining notes are on the crystal's structure and ground state.", "The magnetic order is undecided, since the states that were compared may fill their orbitals differently.", "The ground state's Fermi level lies about 0.2 eV above a gap of about 0.8 eV, with 1 electron between them for every 12 atoms."]}, "run_times": {"this_property": ["Our DFT code, r²SCAN single point with Bader charges (12 atoms, 384 k-points, spin-polarised): 4.9 min on 16 vCPUs (Intel Xeon)."]}}